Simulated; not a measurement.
{"formula": "AgAlBr3Cl", "space_group": "P1", "property": "Bader charges", "method": {"name": "r²SCAN+rVV10, with Bader's analysis of the density", "program": "our DFT code", "known_error": "In our tests on over 100 crystals, our DFT code's and VASP's mean charges of an element differed by 0.01 e in the median, and by about 0.3 e at most, in perchlorates, where our DFT code's match a calculation with all the electrons."}, "notes": ["A Bader charge is not an oxidation state: in a salt it's usually smaller, and in an alloy it also counts how the atoms share the space.", "Our own script averages the atoms' charges, and gives any maximum of the density on a bond between two like atoms of a non-metal or metalloid to those atoms.", "The remaining notes are on the crystal's structure and ground state.", "r²SCAN+rVV10 puts Cu's and Ag's filled d levels too high, so such a compound's gap is typically 1 to 2 eV too narrow, and can close."], "structure": {"cell": {"a": 5.784, "b": 5.811, "c": 6.681, "alpha": 115.11, "beta": 114.23, "gamma": 92.19}, "sites": [["Ag", "1a", 0, 0, 0], ["Al", "1a", 0.7594, 0.2515, 0.5062], ["Br", "1a", 0.143, 0.5859, 0.7521], ["Br", "1a", 0.4401, 0.3944, 0.2753], ["Br", "1a", 0.613, 0.1591, 0.7452], ["Cl", "1a", 0.8384, 0.9053, 0.2773]], "relaxed_in": "r²SCAN+rVV10", "starting_structure": "a calculated one from the Open Quantum Materials Database"}, "values": {"mean_charges_e": {"Ag": 0.52, "Al": 2.38, "Br": -0.71, "Cl": -0.78}, "mean_basin_volumes_Å3": {"Ag": 24.1, "Al": 5.1, "Br": 38.5, "Cl": 33.3}}, "ground_state": {"method": "r²SCAN+rVV10", "program": "our DFT code", "energy_above_hull_meV_per_atom": 12, "magnetic_order": "none"}, "run_times": {"this_property": ["Our DFT code, r²SCAN+rVV10 single point with Bader charges (6 atoms, 280 k-points): 19 s on 16 vCPUs (Intel Xeon)."]}}